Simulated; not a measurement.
{"formula": "AgInW2O8", "space_group": "P2/c", "property": "phonon spectrum", "method": {"name": "harmonic phonons by finite displacements in r²SCAN", "program": "The DFT code for the forces and phonopy 4.13 for the interpolation, with our own scripts for the force constants and sums", "known_error": "In our tests of r²SCAN on insulators without moments, the highest optical frequency at Γ, without any longitudinal shift, was typically 1.3% from the measured one (91 crystals) and the entropy at 298 K 1.2% (62), with nine in ten within about 6 and 4%, but one soft polar mode was 30% too low."}, "notes": ["The force constants are from frozen waves at 12 distinct wavevectors, on a superlattice that is at least 11 Å across.", "The LO–TO splitting is from Born charges and ε∞ found by perturbation theory with r²SCAN.", "The sums over the modes are given whether or not the crystal survives to each temperature, and leave out anharmonicity and thermal expansion.", "An instability between the calculated wavevectors could be missed, as could a weak one to a uniform strain.", "The Debye temperature is that of a Debye spectrum with the same mean frequency, and can lie far from the usual one, which rests on the sound waves.", "The dispersion's lines are in the reciprocal axes of the conventional cell, and run from Γ up to the wave that doubles the primitive cell. A point with * is interpolated, which is least sure for the lowest branches, and can make a real mode imaginary. At ζ = 0 the longitudinal modes have their shift for that direction.", "Wavevectors q are in the reciprocal axes of the conventional cell.", "The values leave out spin–orbit coupling.", "The remaining notes are on the crystal's structure and ground state.", "r²SCAN puts Cu's and Ag's filled d levels too high, so such a compound's gap is typically 0.8 to 1.5 eV too narrow, and can close."], "structure": {"cell": {"a": 10.271, "b": 5.84, "c": 5.039, "beta": 90.84}, "sites": [["Ag", "2e", 0, 0.186, 0.25], ["In", "2f", 0.5, 0.1858, 0.25], ["W", "4g", 0.2597, 0.3223, 0.7549], ["O", "4g", 0.1476, 0.1319, 0.6197], ["O", "4g", 0.1714, 0.4051, 0.0622], ["O", "4g", 0.369, 0.3961, 0.4514], ["O", "4g", 0.3847, 0.1234, 0.8963]], "relaxed_in": "r²SCAN", "starting_structure": "a calculated one from the Materials Project"}, "values": {"has_imaginary_modes": false, "highest_frequency_cm-1": 947, "optical_frequencies_at_gamma_cm-1": [58, 63, 65, 72, 76, 77, 97, 102, 105, 118, 120, 131, 134, 134, 153, 165, 168, 170, 176, 180, 182, 206, 223, 229, 232, 238, 240, 251, 253, 257, 268, 269, 277, 286, 292, 321, 325, 326, 351, 367, 371, 395, 396, 416, 434, 448, 461, 465, 491, 491, 508, 511, 535, 582, 593, 608, 637, 674, 685, 701, 704, 727, 770, 778, 826, 910, 914, 928, 947], "frequencies_at_zone_boundary_cm-1": {"q = (1/2, 0, 0)": [23, 26, 39, 51, 57, 73, 74, 81, 82, 89, 95, 96, 103, 129, 131, 136, 143, 153, 166, 170, 173, 177, 178, 183, 214, 225, 227, 232, 234, 242, 252, 258, 260, 269, 271, 283, 284, 292, 324, 326, 326, 351, 368, 371, 397, 397, 420, 431, 449, 465, 468, 488, 492, 507, 520, 535, 584, 590, 604, 640, 687, 696, 698, 700, 772, 775, 813, 826, 910, 914, 941, 946], "q = (0, 1/2, 0)": [46, 50, 56, 60, 62, 71, 75, 83, 94, 96, 99, 101, 112, 113, 140, 147, 150, 154, 156, 158, 161, 171, 195, 200, 211, 217, 220, 221, 237, 238, 245, 246, 258, 276, 281, 297, 301, 308, 311, 320, 330, 376, 378, 380, 405, 410, 427, 427, 444, 463, 470, 481, 490, 517, 519, 542, 600, 602, 615, 676, 683, 691, 692, 724, 730, 757, 781, 821, 921, 925, 928, 944], "q = (1/2, 1/2, 0)": [50, 53, 63, 66, 68, 71, 71, 72, 87, 91, 98, 106, 113, 127, 130, 149, 153, 154, 155, 159, 159, 164, 192, 200, 202, 220, 225, 229, 238, 242, 243, 247, 254, 279, 286, 290, 301, 307, 307, 323, 330, 373, 379, 381, 408, 411, 427, 428, 454, 454, 478, 486, 489, 501, 521, 544, 604, 610, 615, 667, 675, 686, 702, 730, 730, 746, 798, 813, 920, 922, 932, 943], "q = (0, 0, 1/2)": [57, 57, 65, 65, 78, 78, 83, 83, 96, 96, 104, 104, 121, 121, 130, 130, 152, 152, 164, 164, 176, 176, 195, 195, 207, 207, 220, 220, 230, 230, 243, 243, 272, 272, 288, 288, 310, 310, 328, 328, 341, 341, 359, 359, 411, 411, 420, 420, 446, 446, 465, 465, 517, 517, 521, 521, 605, 605, 661, 661, 683, 683, 722, 722, 777, 777, 784, 784, 920, 920, 931, 931], "q = (1/2, 0, 1/2)": [59, 59, 67, 67, 77, 77, 81, 81, 93, 93, 102, 102, 124, 124, 131, 131, 151, 151, 167, 167, 173, 173, 200, 200, 204, 204, 219, 219, 230, 230, 240, 240, 279, 279, 288, 288, 308, 308, 325, 325, 346, 346, 357, 357, 409, 409, 422, 422, 446, 446, 463, 463, 513, 513, 525, 525, 603, 603, 666, 666, 683, 683, 723, 723, 763, 763, 794, 794, 920, 920, 932, 932], "q = (0, 1/2, 1/2)": [60, 60, 64, 64, 80, 80, 92, 92, 98, 98, 105, 105, 118, 118, 130, 130, 138, 138, 175, 175, 191, 191, 192, 192, 209, 209, 225, 225, 228, 228, 252, 252, 274, 274, 277, 277, 303, 303, 336, 336, 345, 345, 358, 358, 406, 406, 436, 436, 456, 456, 475, 475, 509, 509, 515, 515, 613, 613, 626, 626, 676, 676, 735, 735, 765, 765, 782, 782, 918, 918, 934, 934], "q = (1/2, 1/2, 1/2)": [60, 60, 66, 66, 86, 86, 90, 90, 96, 96, 104, 104, 113, 113, 132, 132, 141, 141, 180, 180, 184, 184, 192, 192, 210, 210, 222, 222, 229, 229, 250, 250, 270, 270, 283, 283, 303, 303, 336, 336, 347, 347, 357, 357, 407, 407, 435, 435, 456, 456, 472, 472, 508, 508, 517, 517, 617, 617, 623, 623, 675, 675, 736, 736, 766, 766, 781, 781, 920, 920, 933, 933]}, "dispersion_cm-1": {"(ζ, 0, 0)": {"ζ = 0": [0, 0, 0, 58, 63, 65, 72, 76, 77, 97, 102, 105, 120, 126, 133, 134, 134, 153, 165, 170, 175, 176, 180, 182, 206, 225, 229, 232, 238, 244, 252, 253, 257, 269, 277, 286, 286, 292, 321, 325, 326, 351, 367, 371, 395, 400, 416, 434, 448, 465, 466, 491, 491, 508, 519, 535, 583, 593, 608, 637, 685, 688, 701, 704, 770, 778, 813, 826, 910, 914, 941, 947], "ζ = 1/4*": [14, 16, 35, 48, 58, 72, 74, 75, 80, 96, 99, 104, 106, 128, 133, 135, 139, 153, 166, 170, 174, 177, 178, 183, 211, 222, 230, 232, 237, 243, 252, 255, 258, 269, 274, 285, 285, 292, 322, 326, 326, 351, 367, 371, 396, 399, 418, 433, 449, 466, 467, 489, 492, 507, 519, 535, 584, 592, 606, 638, 686, 691, 701, 702, 771, 777, 813, 826, 910, 914, 941, 947], "ζ = 1/2": [23, 26, 39, 51, 57, 73, 74, 81, 82, 89, 95, 96, 103, 129, 131, 136, 143, 153, 166, 170, 173, 177, 178, 183, 214, 225, 227, 232, 234, 242, 252, 258, 260, 269, 271, 283, 284, 292, 324, 326, 326, 351, 368, 371, 397, 397, 420, 431, 449, 465, 468, 488, 492, 507, 520, 535, 584, 590, 604, 640, 687, 696, 698, 700, 772, 775, 813, 826, 910, 914, 941, 946]}, "(0, ζ, 0)": {"ζ = 0": [0, 0, 0, 58, 63, 65, 72, 76, 77, 97, 105, 107, 118, 120, 131, 134, 144, 153, 165, 168, 170, 176, 182, 183, 206, 223, 230, 232, 238, 240, 251, 253, 257, 268, 269, 277, 286, 292, 321, 325, 351, 356, 367, 373, 395, 396, 416, 448, 459, 461, 465, 491, 503, 511, 526, 535, 582, 608, 637, 660, 674, 685, 704, 709, 727, 778, 783, 826, 914, 928, 932, 947], "ζ = 1/4*": [26, 38, 53, 58, 61, 67, 69, 80, 81, 94, 98, 105, 122, 122, 134, 138, 151, 153, 153, 160, 173, 178, 186, 191, 211, 219, 222, 225, 236, 242, 248, 250, 263, 269, 272, 287, 288, 295, 324, 325, 343, 365, 377, 378, 393, 398, 433, 440, 448, 459, 467, 486, 497, 515, 522, 539, 585, 611, 625, 668, 676, 690, 697, 718, 726, 772, 780, 824, 917, 927, 930, 945], "ζ = 1/2": [46, 50, 56, 60, 62, 71, 75, 83, 94, 96, 99, 101, 112, 113, 140, 147, 150, 154, 156, 158, 161, 171, 195, 200, 211, 217, 220, 221, 237, 238, 245, 246, 258, 276, 281, 297, 301, 308, 311, 320, 330, 376, 378, 380, 405, 410, 427, 427, 444, 463, 470, 481, 490, 517, 519, 542, 600, 602, 615, 676, 683, 691, 692, 724, 730, 757, 781, 821, 921, 925, 928, 944]}, "(0, 0, ζ)": {"ζ = 0": [0, 0, 0, 58, 63, 65, 72, 77, 77, 97, 102, 105, 118, 120, 131, 134, 134, 153, 165, 168, 170, 176, 180, 182, 206, 223, 229, 232, 238, 241, 253, 257, 259, 269, 277, 286, 292, 312, 321, 326, 351, 353, 367, 371, 395, 403, 416, 434, 448, 461, 465, 491, 491, 508, 533, 535, 593, 608, 637, 669, 685, 700, 701, 704, 767, 770, 778, 826, 910, 914, 935, 947], "ζ = 1/4": [40, 43, 65, 66, 69, 72, 79, 81, 86, 96, 100, 108, 116, 121, 128, 133, 139, 143, 154, 168, 171, 173, 194, 198, 206, 221, 221, 227, 232, 239, 243, 249, 263, 271, 284, 295, 303, 315, 323, 331, 343, 355, 360, 366, 401, 407, 416, 430, 441, 461, 461, 481, 501, 508, 528, 532, 594, 612, 652, 664, 678, 689, 712, 723, 771, 772, 778, 810, 912, 920, 930, 942], "ζ = 1/2": [57, 57, 65, 65, 78, 78, 83, 83, 96, 96, 104, 104, 121, 121, 130, 130, 152, 152, 164, 164, 176, 176, 195, 195, 207, 207, 220, 220, 230, 230, 243, 243, 272, 272, 288, 288, 310, 310, 328, 328, 341, 341, 359, 359, 411, 411, 420, 420, 446, 446, 465, 465, 517, 517, 521, 521, 605, 605, 661, 661, 683, 683, 722, 722, 777, 777, 784, 784, 920, 920, 931, 931]}}, "density_of_states": {"bin_width_cm-1": 50, "percent_of_modes": [1, 13, 10, 9, 10, 7, 7, 4, 6, 5, 5, 1, 3, 5, 3, 4, 1, 0, 6]}, "mean_frequency_cm-1": 363, "mean_frequency_by_element_cm-1": {"Ag": 86, "In": 168, "W": 192, "O": 464}, "debye_temperature_of_the_mean_frequency_K": 696, "widest_gap_cm-1": 83, "branch_groups": [{"branches": 44, "range_cm-1": [0, 381], "kinetic_energy_percent": {"O": 48, "W": 25, "Ag": 14, "In": 13}}, {"branches": 12, "range_cm-1": [393, 544], "kinetic_energy_percent": {"O": 96}}, {"branches": 12, "range_cm-1": [582, 826], "kinetic_energy_percent": {"O": 95}}, {"branches": 4, "range_cm-1": [909, 947], "kinetic_energy_percent": {"O": 94}}], "zero_point_energy_meV_per_atom": 67.4, "vibrational_free_energy_meV_per_atom": {"50 K": 67, "100 K": 65, "200 K": 54, "298 K": 35, "600 K": -59, "1000 K": -237}, "vibrational_entropy_J_per_K_mol_atoms": {"50 K": 2.2, "100 K": 6.6, "200 K": 15.0, "298 K": 21.8, "600 K": 36.6, "1000 K": 48.6}, "isochoric_heat_capacity_J_per_K_mol_atoms": {"50 K": 4.1, "100 K": 9.0, "200 K": 15.3, "298 K": 18.8, "600 K": 22.9, "1000 K": 24.1}, "isochoric_specific_heat_at_298_K_J_per_g_K": 0.315, "mean_on_site_force_constant_N_per_m": {"Ag": 55, "In": 245, "W": 741, "O": 254}, "rms_displacement_along_one_axis_at_298_K_Å": {"Ag": 0.114, "In": 0.075, "W": 0.069, "O": 0.091}, "rms_displacement_along_one_axis_at_0_K_Å": {"Ag": 0.045, "In": 0.034, "W": 0.028, "O": 0.056}, "rms_displacement_by_axis_at_298_K_Å": {"Ag": {"a": 0.091, "b": 0.127, "c": 0.12}, "In": {"a": 0.075, "b": 0.079, "c": 0.07}, "W": {"a": 0.075, "b": 0.07, "c": 0.063}, "O": {"a": 0.093, "b": 0.092, "c": 0.088}}}, "ground_state": {"method": "r²SCAN", "program": "dft", "energy_above_hull_meV_per_atom": 0, "magnetic_order": "none"}, "notes_on_the_results": {"notes": ["The optical frequencies at Γ are without the shift of the longitudinal modes, which takes none above the highest.", "The zone's boundary is listed only where a wave doubles the cell. The softest mode there has 57% of its kinetic energy on W, 23% on In and 20% on O, and moves the atoms mostly along b."]}, "run_times": {"this_property": ["r²SCAN single point, 240 runs: from 15 s (24 atoms, 128 k-points) to 4.3 min (96 atoms, 32 k-points) on 16 vCPUs, summing to 4.6 h.", "r²SCAN DFPT permittivity and Born charges with their ground state (24 atoms, 48 k-points, further k-points of its own for the field's response): 35 s on 16 vCPUs (AMD EPYC).", "phonopy, phonon spectrum and thermal properties from given force constants (24 atoms): 6 s on 4 vCPUs (AMD EPYC).", "phonopy, phonon density of states from given force constants (24 atoms): 3 s on 4 vCPUs (AMD EPYC).", "phonopy, phonon dispersion from given force constants (24 atoms): 1 s on 4 vCPUs (AMD EPYC).", "Together these used 74 vCPU-hours."]}}